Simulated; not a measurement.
{"formula": "Cs3Sb2Br3Cl6", "space_group": "P-3m1", "property": "refractive index and optical absorption", "method": {"name": "r²SCAN+rVV10 by independent particles, moved to HSE06's gap, without excitons, local fields, phonons or spin–orbit coupling", "program": "dft", "known_error": "In our tests on 54 crystals with direct gaps over 1.2 eV, it missed the refractive index measured below the gap by 3% on average, while Abbe numbers were about a quarter too high, and absorption near the edge was often only half the measured."}, "notes": ["If p, d or f levels of Sb form a band edge, spin–orbit coupling mixes them, which can shrink the spread between polarisations.", "The onsets share the error of HSE06's gap. In our tests on 31 oxides and halides of Zn, Cd, Ga, In, Ge, Sn or Sb, HSE06's gap was nearly always narrower than the measured one, by 0.55 eV on average.", "The remaining notes are on the crystal's structure and ground state.", "The gap of a halide in r²SCAN+rVV10 is typically 25 to 35% too narrow, by our tests.", "With spin–orbit coupling a gap in r²SCAN+rVV10 is usually too narrow, so it needn't be nearer the real one than the gap without."], "caution": "Some of these results are doubtful; see the notes after them.", "values": {"refractive_index_at_long_wavelengths": 2.05, "electronic_permittivity": 4.2, "refractive_index_at_589_nm": 2.22, "refractive_index_at_589_nm_by_polarisation": {"across c": 2.21, "along c": 2.22}, "birefringence_at_long_wavelengths": 0.023, "birefringence_at_589_nm": 0.008, "abbe_number": 6.3, "onset_of_direct_absorption_at_1_per_μm_eV": 2.86, "onset_above_band_gap_eV": 0.2, "onset_of_direct_absorption_at_10_per_μm_eV": 3.0, "direct_absorption_at_589_nm_per_μm": 0, "efficiency_of_an_ideal_solar_cell_0.5_μm_thick_by_direct_absorption_percent": 5.8}, "structure": {"cell": {"a": 7.662, "c": 9.451}, "sites": [["Cs", "1a", 0, 0, 0], ["Cs", "2d", "1/3", "2/3", 0.3359], ["Sb", "2d", "1/3", "2/3", 0.7989], ["Br", "3e", 0.5, 0, 0], ["Cl", "6i", 0.1743, 0.8257, 0.6553]], "relaxed_in": "r²SCAN+rVV10", "starting_structure": "a calculated one, made by putting other elements into a structure from the Materials Project or the Crystallography Open Database and relaxing it with the learned potential PET-OMat"}, "ground_state": {"method": "r²SCAN+rVV10", "program": "dft", "energy_above_hull_meV_per_atom": 13, "magnetic_order": "none"}, "notes_on_the_results": {"notes": ["Every transition is moved up by 0.42 eV, which makes the least direct gap 2.82 eV, as in HSE06. The band gap in HSE06 is 2.66 eV, and without phonons nothing is absorbed between the two.", "The transition across r²SCAN+rVV10's least direct gap, at Γ, is allowed: its Kane energy 2|p|²/m is 2.21 eV, as a mean over polarisations (0.00 across c and 6.6 along c).", "Some polarisation reaches 1 per μm at 2.82 eV, and at 2.95 eV all of them do, a spread of 0.13 eV. By axis, it is first reached at 2.95 eV across c and 2.82 eV along c.", "Up to 10 eV, the mean ε₂, smoothed by 0.1 eV, has peaks of 4.7 at 3.6 eV, 3.0 at 4.7 eV, 4.0 at 5.9 eV and 3.8 at 9.1 eV.", "Sunlight (AM1.5G) offers 4.4 mA/cm² above the band gap of 2.66 eV, of which a film 500 nm thick on a mirror, with no reflection at its front, absorbs 2.7 by direct transitions. With only the radiative loss of a perfect absorber with that gap, a film's efficiency would be 5.8%.", "Spin–orbit coupling, which is left out, narrows the least direct gap by 0.23 eV, and may move the onsets by as much. The Abbe number would be lower, with the edge so near to blue light."]}, "run_times": {"this_property": ["HSE06 single point with band energies (14 atoms, 18 k-points, bands at 3 k-points): 27 s on 16 vCPUs (Intel Xeon).", "r²SCAN+rVV10 single point with independent-particle optics (14 atoms, 36 k-points, 143 bands, k·p interpolation between the k-points): 74 s on 4 vCPUs (Intel Xeon).", "r²SCAN+rVV10 single point with independent-particle optics (14 atoms, 36 k-points, 1 k-point for the optics, 29 empty bands): 55 s on 4 vCPUs (Intel Xeon).", "Together these used 16 vCPU-minutes."]}}